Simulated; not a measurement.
{"formula": "C8H10FN3O5", "space_group": "P2_1", "property": "Bader charges", "method": {"name": "r²SCAN+rVV10, with Bader's analysis of the density", "program": "our DFT code", "known_error": "In our tests on over 100 crystals, our DFT code's and VASP's mean charges of an element differed by 0.01 e in the median, and by about 0.3 e at most, in perchlorates, where our DFT code's match a calculation with all the electrons."}, "notes": ["Sites are numbered by element in the order of the structure's list, and are given only where an element's atoms differ by 0.05 e or more.", "A Bader charge is not an oxidation state: in a salt it's usually smaller, and in an alloy it also counts how the atoms share the space.", "Our own script averages the atoms' charges, and gives any maximum of the density on a bond between two like atoms of a non-metal or metalloid to those atoms.", "The remaining notes are on the crystal's structure and ground state.", "In a crystal of molecules, the gap in r²SCAN+rVV10 was typically 35 to 45% narrower than by G₀W₀ in our tests."], "structure": {"cell": {"a": 4.734, "b": 10.743, "c": 9.391, "beta": 98.61}, "sites": [["C", "2a", 0.1122, 0, 0.366], ["C", "2a", 0.1643, 0.028, 0.8904], ["C", "2a", 0.1967, 0.0948, 0.2604], ["C", "2a", 0.2517, 0.402, 0.2016], ["C", "2a", 0.253, 0.3647, 0.0524], ["C", "2a", 0.243, 0.772, 0.3858], ["C", "2a", 0.3382, 0.0184, 0.1527], ["C", "2a", 0.3478, 0.9024, 0.3667], ["H", "2a", 0.0075, 0.5065, 0.323], ["H", "2a", 0.0949, 0.4599, 0.6777], ["H", "2a", 0.0564, 0.7538, 0.3042], ["H", "2a", 0.179, 0.7641, 0.4923], ["H", "2a", 0.2624, 0.1002, 0.5341], ["H", "2a", 0.3503, 0.1617, 0.3152], ["H", "2a", 0.4139, 0.3001, 0.0266], ["H", "2a", 0.4996, 0.175, 0.7206], ["H", "2a", 0.5086, 0.0687, 0.1117], ["H", "2a", 0.4726, 0.424, 0.5493], ["O", "2a", 0.0888, 0.0511, 0.5019], ["O", "2a", 0.3517, 0.1028, 0.8725], ["O", "2a", 0.4255, 0.3667, 0.3028], ["O", "2a", 0.4462, 0.9118, 0.2277], ["O", "2a", 0.4578, 0.681, 0.3773], ["N", "2a", 0.0304, 0.4817, 0.2191], ["N", "2a", 0.0685, 0.403, 0.9472], ["N", "2a", 0.1351, 0.9826, 0.0256], ["F", "2a", 0.0353, 0.6632, 0.8074]], "relaxed_in": "r²SCAN+rVV10", "starting_structure": "a measured one from the Crystallography Open Database"}, "values": {"mean_charges_e": {"C": 0.88, "H": 0.24, "O": -1.19, "N": -0.94, "F": -0.68}, "charges_of_unlike_sites_e": {"C1": 0.55, "C2": 1.97, "C3": 0.52, "C4": 1.51, "C5": 0.65, "C6": 0.52, "C7": 0.88, "C8": 0.43, "H1": 0.54, "H2": 0.09, "H3": 0.04, "H4": 0.07, "H5": 0.63, "H6": 0.11, "H7": 0.13, "H8": 0.63, "H9": 0.11, "H10": 0.07, "O1": -1.2, "O2": -1.25, "O3": -1.21, "O4": -1.1, "O5": -1.19, "N1": -1.31, "N2": -0.72, "N3": -0.8}, "mean_basin_volumes_Å3": {"C": 6.2, "H": 4.8, "O": 16.1, "N": 12.4, "F": 16.0}}, "ground_state": {"method": "r²SCAN+rVV10", "program": "our DFT code", "energy_above_hull_meV_per_atom": 286, "magnetic_order": "none"}, "notes_on_the_results": {"notes": ["The basins leave out 2% of the cell, where the density is under 0.001 electrons per bohr³.", "The remaining notes are on the crystal's structure and ground state.", "Its volume ends 7% smaller than in the measured structure from which it began. The calculation leaves out thermal and zero-point expansion."]}, "run_times": {"this_property": ["Our DFT code, r²SCAN+rVV10 single point with Bader charges (54 atoms, 84 k-points): 42 s on 16 vCPUs (Intel Xeon)."]}}